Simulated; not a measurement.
{"formula": "K2OsO2Cl4", "space_group": "I4/mmm", "property": "infrared spectrum", "method": {"name": "r²SCAN, from the harmonic vibrations at Γ and the Born charges", "program": "dft", "known_error": "In our tests of r²SCAN on 200 measured infrared and Raman lines of 41 crystals, half of the frequencies were within 1.6% and nine in ten within 7%, soft ones worst, but no intensity was compared with a measurement."}, "notes": ["By symmetry, the optical modes are 2A1g + 2B1g + B2g + 3Eg, seen in Raman spectra alone; 3A2u + 4Eu, seen in infrared spectra alone; and A2g + B1u, seen in neither.", "Only a few kinds of bond are examined in naming a mode's motion, so it may also stretch others.", "The lines are at their harmonic, transverse frequencies, and a negative one is imaginary. Stability away from Γ wasn't calculated. Intensities are areas, averaged over directions and for a mole of the formula as it's written. A relative one has the largest as 100, and is null where symmetry forbids the line. Brackets give the direction of the field that is absorbed. Only the main shares of the kinetic energy are given.", "The values leave out spin–orbit coupling.", "The remaining notes are on the crystal's structure and ground state.", "The gap in r²SCAN is typically 20 to 30% too narrow, by our tests."], "caution": "Some of these results are doubtful; see the notes after them.", "values": {"infrared_active_lines": 7, "strongest_line_cm-1": null, "as_calculated_for_the_unstable_structure": {"strongest_line_cm-1": 886, "its_intensity_km_per_mol": 507, "total_intensity_km_per_mol": 1355, "highest_polar_longitudinal_frequency_cm-1": 911, "lines": [{"frequency_cm-1": -37, "symmetry": "Eg", "relative_intensity": null, "raman_active": true, "kinetic_energy": "Cl 48%, K 37%, O 16%"}, {"frequency_cm-1": -32, "symmetry": "Eu (⊥ c)", "relative_intensity": 93, "raman_active": false, "kinetic_energy": "O 61%, K 27%", "motion": "bends OsO₂ groups"}, {"frequency_cm-1": 72, "symmetry": "A2g", "relative_intensity": null, "raman_active": false, "kinetic_energy": "Cl 100%"}, {"frequency_cm-1": 94, "symmetry": "Eu (⊥ c)", "relative_intensity": 1, "raman_active": false, "kinetic_energy": "K 51%, Os 29%, O 19%"}, {"frequency_cm-1": 101, "symmetry": "A2u (∥ c)", "relative_intensity": 15, "raman_active": false, "kinetic_energy": "K 78%, Os 18%"}, {"frequency_cm-1": 104, "symmetry": "Eg", "relative_intensity": null, "raman_active": true, "kinetic_energy": "K 63%, Cl 28%"}, {"frequency_cm-1": 105, "symmetry": "B1g", "relative_intensity": null, "raman_active": true, "kinetic_energy": "K 87%"}, {"frequency_cm-1": 144, "symmetry": "B1u", "relative_intensity": null, "raman_active": false, "kinetic_energy": "Cl 100%"}, {"frequency_cm-1": 172, "symmetry": "B1g", "relative_intensity": null, "raman_active": true, "kinetic_energy": "Cl 87%"}, {"frequency_cm-1": 174, "symmetry": "Eu (⊥ c)", "relative_intensity": 20, "raman_active": false, "kinetic_energy": "Cl 82%"}, {"frequency_cm-1": 187, "symmetry": "A2u (∥ c)", "relative_intensity": 5, "raman_active": false, "kinetic_energy": "Cl 67%, Os 24%"}, {"frequency_cm-1": 272, "symmetry": "Eg", "relative_intensity": null, "raman_active": true, "kinetic_energy": "O 76%, Cl 24%", "motion": "turns OsO₂ groups"}, {"frequency_cm-1": 295, "symmetry": "B2g", "relative_intensity": null, "raman_active": true, "kinetic_energy": "Cl 100%", "motion": "stretches Os–Cl"}, {"frequency_cm-1": 300, "symmetry": "Eu (⊥ c)", "relative_intensity": 34, "raman_active": false, "kinetic_energy": "Cl 73%", "motion": "stretches Os–Cl"}, {"frequency_cm-1": 311, "symmetry": "A1g", "relative_intensity": null, "raman_active": true, "kinetic_energy": "Cl 100%", "motion": "stretches Os–Cl"}, {"frequency_cm-1": 886, "symmetry": "A2u (∥ c)", "relative_intensity": 100, "raman_active": false, "kinetic_energy": "O 85%", "motion": "stretches Os–O antisymmetrically"}, {"frequency_cm-1": 954, "symmetry": "A1g", "relative_intensity": null, "raman_active": true, "kinetic_energy": "O 100%", "motion": "stretches Os–O symmetrically"}]}}, "structure": {"cell": {"a": 7.043, "c": 8.599}, "sites": [["K", "4d", 0, 0.5, 0.25], ["Os", "2a", 0, 0, 0], ["O", "4e", 0, 0, 0.2016], ["Cl", "8h", 0.2411, 0.2411, 0]], "relaxed_in": "r²SCAN", "starting_structure": "a measured one from the Crystallography Open Database"}, "ground_state": {"method": "r²SCAN", "program": "dft", "energy_above_hull_meV_per_atom": 14, "magnetic_order": "none"}, "notes_on_the_results": {"notes": ["The second strongest line, at 32i cm⁻¹, is 93% as strong as the strongest, so a small error could make them change places. No line or strength counts as a value, since the structure is unstable.", "The Born charges, as means over directions and each element's atoms, are 1.19 for K, 3.42 for Os, −1.26 for O and −0.82 for Cl. A line's dipole needn't follow from the mean Born charges, since their principal values run from −1.93 to −0.92 for O and from −1.51 to −0.47 for Cl.", "An imaginary frequency means that in r²SCAN the crystal would distort along that vibration. Moving the atoms along the vibration at 37i cm⁻¹ would lower the space group to C2/m, or further, depending on how its components are combined."]}, "run_times": {"this_property": ["r²SCAN DFPT Γ-point phonons, permittivity and Born charges with their ground state (9 atoms, 4×4×4 k-mesh, further k-points of its own for the field's response): 18 s on 16 vCPUs (AMD EPYC)."]}}